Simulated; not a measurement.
{"formula": "Sc2VO4(AsO4)", "space_group": "I-4m2", "property": "vacancy", "of": {"defect": "Sc vacancy", "site": ["Sc", "2c", 0, 0.5, 0.25], "charge": 0}, "method": {"name": "r²SCAN supercell, relaxed in a fixed cell", "program": "dft", "known_error": "In 25 pure metals the vacancy's energy was 0.3 eV from the measured one on average and up to 1.1 eV off, and five vacancies other than O's in compounds with a gap were 0.2 to 1.1 eV too low; no alloy or metallic compound was checked, and of magnetic compounds only two oxides, whose O vacancies were 0.3 and 0.9 eV too high."}, "notes": ["It is in a supercell of 96 atoms that repeats every 11.3 Å.", "In the compound the chemical potential of Sc is at most its element's, and wherever it is lower, the vacancy costs less by as much.", "Only the neutral defect was calculated, though in a crystal with a gap a charged one may cost less.", "An element's sites are numbered in the order in which the structure lists them.", "The remaining notes are on the crystal's structure and ground state.", "In our tests on thirteen oxides of pentavalent V, the gap in r²SCAN was from 13% narrower than the measured one to 30% wider, and more often wider."], "values": {"formation_energy_with_its_atom_put_in_its_element_eV": 15.13, "the_same_with_no_atom_moved_eV": 17.3, "element_as": "hcp Sc (space group P6_3/mmc, ferromagnetic in r²SCAN, unlike the real metal; the moments lower that metal by about 40 meV per Sc atom)", "change_of_net_moment_muB": 1.0}, "structure": {"cell": {"a": 6.753, "c": 6.119}, "sites": [["Sc", "2a", 0, 0, 0], ["Sc", "2c", 0, 0.5, 0.25], ["V", "2b", 0, 0, 0.5], ["As", "2d", 0, 0.5, 0.75], ["O", "8i", 0.1915, 0, 0.6806], ["O", "8i", 0.3123, 0, 0.0687]], "relaxed_in": "r²SCAN", "starting_structure": "a calculated one, made by putting other elements into a structure from the Materials Project or the Crystallography Open Database and relaxing it with the learned potential PET-OMat"}, "ground_state": {"method": "r²SCAN", "program": "dft", "energy_above_hull_meV_per_atom": 1, "magnetic_order": "none"}, "notes_on_the_results": {"notes": ["Of the sites that DFT relaxed, the cheapest is Sc2.", "Relaxing moves the nearest atoms: 8 O by between 0.09 Å inwards and 0.48 Å outwards. That counts only the distance from the site, and the whole move is up to 2.46 Å. The distances that shorten by 0.4 Å or more, to under 3.6 Å, are 1 O–V from 3.63 to 1.91 Å, 1 O–V from 4.42 to 1.95 Å, 1 O–O from 3.07 to 1.33 Å, 1 As–V from 3.71 to 2.89 Å, 1 O–Sc from 4.12 to 3.05 Å, 2 O–V from 3.38 to 2.94 Å and 18 more, which may include new bonds. Further out, 1 V and 1 O move by 0.8 to 1.3 Å.", "The crystal's gap in r²SCAN is 3.55 eV, and the vacancy leaves 1.0 empty states in it, about 1.8 eV above the valence band. Further empty levels lie down to about 0.3 eV under the conduction band, and its filled levels lie up to about 0.2 eV above the valence band.", "A learned potential (PET-OMat) gave DFT its first guesses. It also pushed the atoms around this vacancy to look for other minima, and the lowest that it reached in that way led DFT to a higher form. 12 further starting structures for DFT had a new bond between two of the vacancy's anions, or one anion moved into the empty site. One of the second kind gave the lowest form. Also relaxed: Sc1 from a pushed guess, 0.41 eV higher (its largest move is O's 0.86 Å and its shortest new contact is O–O at 1.45 Å); Sc2 from a pushed guess, 0.59 eV higher (its largest move is O's 1.02 Å and its shortest new contact is O–O at 1.43 Å); Sc2 from a starting structure with bonded anions, 0.93 eV higher (its largest move is O's 1.61 Å and its shortest new contact is O–O at 1.34 Å); Sc2 from a starting structure with bonded anions, 0.98 eV higher; Sc1 from its first guess, 1.12 eV higher; Sc1 from a starting structure with bonded anions, 1.17 eV higher; Sc2 from its first guess, 1.50 eV higher; Sc1 from a starting structure with bonded anions, 2.27 eV higher."]}, "run_times": {"this_property": ["The learned potential PET-OMat, relaxations of a supercell with a vacancy (95 atoms, 2 defect positions): 2.9 min on 16 vCPUs (Intel Xeon).", "r²SCAN relaxation in a fixed cell, 33 runs (4 k-points): from 14 s (95 atoms, 5 steps) to 2.3 min (95 atoms, spin-polarised, 13 steps) on 16 vCPUs (AMD EPYC), summing to 33 min.", "r²SCAN single point, 45 runs (95 atoms, spin-polarised): from 21 s (4 k-points) to 2.6 min (3×3×3 k-mesh) on 16 vCPUs (AMD EPYC), summing to 27 min.", "r²SCAN single point, 2 runs (12 atoms): 4 s (32 k-points) and 12 s (6×6×6 k-mesh) on 4 vCPUs (AMD EPYC).", "Together these used 17 vCPU-hours.", "Its runs, timed or not, include those on the perfect crystal, but not any shared ones behind its element's energy."]}}